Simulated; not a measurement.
{"property": "binding energies and charge levels of a defect pair", "host": "cubic BN", "formula": "BN", "space_group": "F-43m", "defect": "Be on a site of B next to O on a site of N", "symbol": "Be_B–O_N", "method": "The defects' values and the gaps are calculated by DFT, and not measured. The main ones are the hybrid HSE06's, with PBE0's and r²SCAN's beside them where those were obtained. The program is the DFT code, a plane-wave PAW code, at 420 eV, with one mean-value k-point in each supercell. In every functional the cell is held at r²SCAN's lattice, and the host's sites and the distances between them are r²SCAN's. At each charge r²SCAN relaxed many starts in the small cell (sites, bonds made or broken, spins and random moves), and the best of those in the main cell. HSE06 then relaxed the best few at the charges that might be stable, with further starts where a carrier might settle on one atom. PBE0, whose gap is wider, relaxed HSE06's lowest states again. Charged cells have Kumagai and Oba's correction (Phys. Rev. B 89, 195205), by our own code, with the static permittivity. Band edges are the perfect crystal's in the same functional, a hybrid's from a coarse mesh plus r²SCAN's change to a fine one, and they aren't shifted to the measured gap. As a check of the size, r²SCAN's lowest structures were relaxed again in the large cell. There is no spin–orbit coupling, dispersion term or vibrational energy. Each run's spin is collinear and fixed. Open shells with no net spin were tried only on dangling bonds in a covalent crystal, or where some moments had turned over by themselves. Holes on separate anions were mostly tried only with parallel spins, so their net spin is undecided.", "known_error": "Against 60 measured levels of pairs, most of them in Si and none a deep one in an oxide, this method's HSE06 missed by 0.09 eV on average and by at most 0.42, so close levels or spins may be in the wrong order, and 14 of the 60 came out metastable or at or beyond a band's edge. Against 18 measured binding energies HSE06 missed by 0.21 eV on average and by at most 0.74, nearly always binding too strongly. Other functionals' values weren't checked against measurements. Levels in wide-gap oxides and nitrides are probably less sure, since they move with the share of exact exchange. The large cell moved about 95% of r²SCAN's levels and bindings by 0.09 eV or less, though it tends to move a layered host's further. Searching 61 defects again, with three times the random moves, found a lower state in HSE06 for 5 of them, by 0.2 to 0.5 eV, and at 7 of 183 stable charges.", "definitions": "The two parts are nearest neighbours of their kinds of site, and an interstitial lies beside its partner or on an atom beside it. A binding energy is the separate parts' energy less the pair's, so it's positive where they attract. At a fixed charge the parts share it in the cheapest way that their counted states allow, which may leave a hole (h⁺) or an electron (e⁻) to the crystal. At a given Fermi level each has its own stable charge, and electrons come and go at that level. A neutral defect is the lowest of its neutral state and its charged ones with their carriers given to the crystal, at the band's edge or self-trapped. Each charge has the lowest sites, shape and spin that were found for it, so a level may join states on unlike sites. Levels are thermodynamic. Stable charges, structures and unlabelled values are HSE06's. A level at or just beyond an edge is of a localised state, and may lie inside the real gap, above all where HSE06's is too narrow. Another functional's values are for the same charges, from its own valence band, and may lie outside its own gap. They're left out where no such state was obtained in it, or its lowest isn't counted. A state isn't counted if a carrier has over 30% of its weight spread on the far half of the atoms, so shallow, hydrogen-like levels are missing, and such a donor or acceptor shows as charged across the gap. Nor is one in which the host breaks down at an extreme charge, by joining its anions with more holes than the parts bring or by further atoms leaving their sites, though most that have a milder charge's shape do count, as do most pairs with v_O at +2. Such states weren't searched in full. A state's energy is its cell's less the perfect cell's, with its electrons exchanged at the valence band's top and no reservoir for its atoms. Its nearest atoms are in Å from its middle. An atom's moment is the spin in its share of the cell, which can be a neighbour's dangling bond's. A small v is a vacancy.", "notes_with_values_in_HSE06_unless_they_name_another_method": ["Some of these results are doubtful; see the notes after them."], "band_gap_eV": {"HSE06": 5.79, "PBE0": 6.56, "r2SCAN": 5.0}, "binding_energies": {"at_fixed_charge": [{"reaction": "Be_B(-1) + O_N(+1) → Be_B–O_N(0)", "binding_eV": {"HSE06": 1.54, "PBE0": 1.54, "r2SCAN": 1.5, "r2SCAN_in_the_large_cell": 1.49}}], "by_fermi_level_in_HSE06": [{"fermi_level": "the valence band's top", "reaction": "Be_B(-1) + O_N(+1) → Be_B–O_N(0)", "binding_eV": {"HSE06": 1.54}}, {"fermi_level": "mid-gap", "reaction": "Be_B(-1) + O_N(+1) → Be_B–O_N(0)", "binding_eV": {"HSE06": 1.54}}, {"fermi_level": "the conduction band's bottom", "reaction": "Be_B(-1) + O_N(-1) → Be_B–O_N(0) + 2 e⁻", "binding_eV": {"HSE06": 0.78}}], "between_neutral_defects_in_HSE06": {"binding_eV": {"HSE06": 6.97}, "with_their_carriers_in_the_crystal": ["Be_B(-1)"]}, "further_apart_in_r2SCAN": {"charge": 0, "about": "Some pairings beyond nearest neighbours, on the nearest pair's kinds of site, each relaxed once at its spin, with no search. A negative energy means that it's bound more strongly.", "pairings": [{"sites_apart_Å": 2.99, "energy_above_the_nearest_pair_eV": {"r2SCAN": 0.83}}]}}, "stable_charges_in_HSE06": [0], "charge_transition_levels": [], "levels_at_or_just_beyond_an_edge_in_HSE06": [{"transition": "(0/-2)", "above_valence_band_eV": {"HSE06": 6.03, "r2SCAN": 5.42}, "below_conduction_band_in_HSE06_eV": -0.23}], "parts_alone": {"Be_B": {"stable_charges_in_HSE06": [-1], "charge_transition_levels": []}, "O_N": {"stable_charges_in_HSE06": [1, -1], "charge_transition_levels": [{"transition": "(+1/-1)", "above_valence_band_eV": {"HSE06": 5.41, "PBE0": 5.8, "r2SCAN": 4.83, "r2SCAN_in_the_large_cell": 4.83}, "below_conduction_band_in_HSE06_eV": 0.38}], "levels_of_metastable_charges_between": [{"transition": "(+1/0)", "above_valence_band_eV": {"HSE06": 5.42, "PBE0": 5.82, "r2SCAN": 4.78, "r2SCAN_in_the_large_cell": 4.78}, "below_conduction_band_in_HSE06_eV": 0.37}, {"transition": "(0/-1)", "above_valence_band_eV": {"HSE06": 5.4, "PBE0": 5.77, "r2SCAN": 4.87, "r2SCAN_in_the_large_cell": 4.88}, "below_conduction_band_in_HSE06_eV": 0.39}]}}, "states": [{"method": "HSE06", "charge": 0, "stable_for_fermi_levels_eV": [0.0, 5.79], "net_spin_μB": 0, "structure": "One O lies on a 4-fold site of N, with 3 B at 1.59 Å and 1 Be at 1.71 Å. One Be lies on a 4-fold site of B, with 3 N at 1.63 Å and 1 O at 1.71 Å. Those two atoms are 1.71 Å apart.", "energy_eV": {"HSE06": -118.775}, "of_which_Kumagai_Oba_correction_eV": 0, "nearest_atoms": ["O -0.49 0.49 -0.49", "Be 0.49 -0.49 0.49", "B -1.38 -0.49 -1.38", "B 0.49 1.38 -1.38", "B -1.38 1.38 0.49", "N 1.41 0.49 1.41", "N 1.41 -1.41 -0.49", "N -0.49 -1.41 1.41"]}, {"method": "HSE06", "charge": -1, "stable_for_fermi_levels_eV": null, "net_spin_μB": 1, "structure": "One O lies on a 4-fold site of N, with 2 B at 1.48 Å and 1 Be at 1.63 Å. One Be lies on a 4-fold site of B, with 1 O at 1.63 Å and 3 N at 1.64 Å. Those two atoms are 1.63 Å apart. Its largest moments, in μB, are 0.42 on B.", "energy_eV": {"HSE06": -112.502}, "of_which_Kumagai_Oba_correction_eV": 0.244}, {"method": "HSE06", "charge": -2, "stable_for_fermi_levels_eV": null, "net_spin_μB": 0, "structure": "One O lies on a 4-fold site of N, with 2 B at 1.47 Å and 1 Be at 1.61 Å. One Be lies on a 4-fold site of B, with 1 O at 1.61 Å and 3 N at 1.65 Å. Those two atoms are 1.61 Å apart. Of the host's other atoms, these have drawn together: B–B from 2.55 to 1.64 Å. Of the host's other atoms, these have drawn apart: B–N from 1.56 to 2.22 Å.", "energy_eV": {"HSE06": -106.725}, "of_which_Kumagai_Oba_correction_eV": 0.935}], "search": {"charges_tried": [-2, -1, 0, 1, 2], "r2SCAN_relaxations_in_the_small_cell": 209, "r2SCAN_relaxations_in_the_main_cell": 16, "HSE06_relaxations": 7}, "host_crystal": {"lattice": "relaxed in r²SCAN", "primitive_cell_Å": ["1.8048 -1.8048 0.0000", "-1.8048 0.0000 -1.8048", "1.8048 1.8048 0.0000"], "atoms_Å": ["B 0.0000 0.0000 0.0000", "N 0.9024 -0.9024 -0.9024"], "static_permittivity_in_r2SCAN_xx_yy_zz": [6.9, 6.9, 6.9], "supercells": {"small": {"atoms": 96, "nearest_image_Å": 8.8}, "main": {"atoms": 216, "nearest_image_Å": 10.8, "matrix": [[-3, 0, 3], [-3, 0, -3], [-3, -6, -3]], "k_point": [0.23, -0.23, -0.25]}, "large": {"atoms": 512, "nearest_image_Å": 14.4}}}, "notes_on_the_results": {"notes_with_values_in_HSE06_unless_they_name_another_method": ["Be_B(+1) has a state whose carrier is too diffuse for this cell (37% of it is on the far half of the atoms), which isn't counted. As the cell gives it, it would be stable by up to 0.19 eV, so a level near that band may be missing.", "Be_B(0) has a state whose carrier is too diffuse for this cell (32% of it is on the far half of the atoms), which isn't counted. As the cell gives it, it would be stable by up to 0.30 eV, so a level near that band may be missing."]}, "run_times": ["search of many r²SCAN relaxations, four at a time, in the small cell, 9 runs (96 atoms): 255 to 799 s each on 16 vCPUs (AMD EPYC).", "r²SCAN relaxation, in the main cell, 18 runs: 24 to 104 s each on 8 vCPUs (AMD EPYC, Intel Xeon).", "HSE06 band edges, in the primitive cell (2 atoms): 5 s on 32 vCPUs (AMD EPYC).", "r²SCAN band edges, in the primitive cell, 2 runs (2 atoms): 6 to 28 s each on 32 vCPUs (AMD EPYC).", "HSE06 relaxation, in the main cell, 8 runs: 4 to 12 s each on one H100.", "r²SCAN relaxation, in the large cell, 2 runs: 4 to 5 s each on one H100.", "PBE0 relaxation, in the main cell, 2 runs: 4 to 5 s each on one H100.", "PBE0 band edges, in the primitive cell (2 atoms): 5 s on 32 vCPUs (AMD EPYC)."]}